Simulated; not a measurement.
{"formula": "BaIn2O4", "space_group": "P2_1/c", "property": "point defect", "of": {"defect": "La on Ba's site", "site": ["Ba", "4e", 0.2461, 0.7436, 0.3092]}, "method": {"name": "r²SCAN supercell at one k-point, searched from several starting structures in PBEsol, relaxed in VASP, given its energies by single points in our DFT code, corrected for its size, and set against HSE06's band edges, with VASP's changes of energy in a larger supercell of 224 atoms", "program": "VASP 6.6.1 for the supercells' structures, with our DFT code for their energies, our DFT code for the band edges and the permittivity, and pydefect 0.10.1 for the correction", "known_error": "Twenty donors' levels were 0.15 eV from measured ones on average, but the seven deeper than 0.1 eV were 0.4 off and the worst 1.4; formation energies were 0.5 eV off for Schottky and Frenkel pairs, nearly all in halides, and a like calculation of neutral oxygen vacancies was 0.8 eV off; those tests had no larger supercell. All those tests but the oxygen vacancies' had VASP's energies for the supercells, and not our DFT code's. The cells weren't relaxed again in our DFT code, which would usually change the energies only slightly."}, "notes": ["Only the nearest neighbours are listed, so longer bonds may be left out. An element's sites are numbered in the order in which the structure lists them. HSE06 often makes so wide a gap too narrow, by a few tenths of an eV or, in the widest, by over 2 eV, so levels may lie further from one edge or both than is given, and one just inside the true gap may be missed. The edges' error also passes into the formation energies of charged states, and of those with a shallow or localised carrier.", "The remaining notes are on the crystal's structure and ground state.", "The gap of an oxide of Zn, Cd, In or tetravalent Sn in r²SCAN is often half the real one."], "caution": "Some of these results are doubtful; see the notes after them.", "structure": {"cell": {"a": 10.424, "b": 5.847, "c": 14.478, "beta": 110.06}, "sites": [["Ba", "4e", 0.0799, 0.2438, 0.4384], ["Ba", "4e", 0.2461, 0.7436, 0.3092], ["In", "4e", 0.0821, 0.2433, 0.1864], ["In", "4e", 0.2729, 0.7496, 0.5701], ["In", "4e", 0.3784, 0.2457, 0.6929], ["In", "4e", 0.4445, 0.2462, 0.4462], ["O", "4e", 0.0089, 0.0175, 0.2677], ["O", "4e", 0.0914, 0.6948, 0.4463], ["O", "4e", 0.1881, 0.0419, 0.6149], ["O", "4e", 0.2155, 0.5069, 0.6543], ["O", "4e", 0.2833, 0.2025, 0.8168], ["O", "4e", 0.367, 0.5755, 0.9803], ["O", "4e", 0.419, 0.0523, 0.065], ["O", "4e", 0.4614, 0.5958, 0.1917]], "relaxed_in": "r²SCAN", "starting_structure": "a calculated one from the Materials Project"}, "values": {"host_band_gap_eV": 2.71, "stable_charges": [1, 0], "further_charges_may_be_stable": true, "transition_levels": [{"charges": "+1/0", "above_valence_band_eV": 2.7, "below_conduction_band_eV": 0.01, "kind": "shallow donor"}], "formation_energy_with_fermi_level_at_valence_band_top_eV": {"+1": -2.34, "0": 0.36}, "formation_energy_with_fermi_level_in_mid_gap_eV": -0.99, "growth_for_these_energies": {"favours_the_defect": "most", "chemical_potentials_from_elements_at_0_K_eV": {"La": -4.78, "Ba": -2.74}, "in_equilibrium_with": ["solid In₂O₃ from the Materials Project", "solid Ba₂In₂O₅ from the Materials Project", "solid InO from Alexandria", "solid BaLa₂In₂O₇ from the Materials Project"]}}, "ground_state": {"method": "r²SCAN", "program": "our DFT code", "energy_above_hull_meV_per_atom": 20, "magnetic_order": "none"}, "notes_on_the_results": {"notes": ["Charges from +1 to −1 were calculated, in a supercell of 112 atoms whose images lie 11.7 Å apart. There, at one mean-value k-point, away from Γ, VASP relaxed 31 defect structures with PBEsol, and then, with r²SCAN, the best at each charge that the defect held. A relaxation stops, often at its first step in the second functional, once it is predicted to gain under 4 meV more in the first or 8 meV in the second, and that gain is counted. One that runs out of steps may have up to 50 meV left. The size correction (after Kumagai and Oba) uses a static permittivity of 16 to 33 by axis. Each of two sites of Ba had its own search through the charges. The numbers here are for the site Ba2, on which the defect costs least in r²SCAN, to within 0.05 eV, at a charge of +1.", "Aligned by the mean electrostatic potential, HSE06's valence-band top lies 0.72 eV below r²SCAN's, and its conduction-band bottom 0.16 eV above r²SCAN's, whose gap is 1.83 eV with the supercell's settings. Unless it is said below, a deep level stays put while those edges move, so its depth changes by that edge's shift.", "The formation energies and levels are from single points in our DFT code with r²SCAN, at the same k-point, on the structures that VASP relaxed: the perfect cell's and the defect's at a charge of +1. The elements' energies are our DFT code's too, as the chemical potentials are. The structures, the spins, the orbitals that decide which states count, the band masses and the changes in the larger supercell are VASP's. So are r²SCAN's own gap and band edges above. Any other structure's energy is VASP's, plus the two codes' difference at the nearest of those charges.", "With r²SCAN, VASP also relaxed the states that are stable or nearly so in a larger supercell, of 224 atoms whose images lie 14.7 Å apart, and corrected them likewise. That changed their energies by 0.00 eV at +1. The results include those changes, while the structures and any other state's energy are the first cell's. Counting from the valence-band top, the first cell alone gave (+1/0) shallow, under 0.01 eV from the conduction-band bottom by a hydrogen-like model.", "The level (+1/0) is shallow: no deeper state of its electron was found by a search that began in PBEsol, and a hydrogen-like model with a calculated band mass of 0.29 free-electron masses binds it by under 0.01 eV.", "At a charge of +1, it has 7 O at 2.43 to 3.17 Å, where Ba had 7 O at 2.59 to 3.15 Å.", "Where La has a partly filled d or f shell, its levels are less sure, since r²SCAN misplaces such a shell. At a charge of −1 the extra electrons spread widely from each of the search's usual starting structures that settled in PBEsol, whose conduction band lies too low. So four distorted starting structures were relaxed again at a k-point where that band lies 0.71 eV higher. None gave a settled structure with those electrons localised in the gap. A DX centre isn't ruled out.", "The levels on the other site are only for information, and are from r²SCAN's energies in the first supercell, counted from HSE06's valence-band top. On Ba1 it costs 0.45 eV more in mid-gap, and has (+1/0) shallow, under 0.01 eV from the conduction-band bottom by a hydrogen-like model.", "O₂ is taken as no richer than at 1000 K and 1 bar, and all else is at 0 K. With the Fermi level less than 2.34 eV above the valence-band top its energy is below zero, so it would form until it had pushed the Fermi level back.", "The remaining notes are on the crystal's structure and ground state.", "The crystal lies 20 meV per atom above another structure of this formula, one from OQMD in space group P2_1/m."]}, "run_times": {"this_property": ["Our DFT code, r²SCAN single point (56 atoms, 12 k-points): 59 s on 4 vCPUs (Intel Xeon Platinum 8124M).", "Our DFT code, HSE06 single point with band energies (56 atoms, 12 k-points, bands at 7 k-points): 13 min on 32 vCPUs (Intel Xeon).", "Our DFT code, r²SCAN single point with band energies (56 atoms, 30 k-points, bands at 4 k-points): 38 s on 4 vCPUs (Intel Xeon 6975P-C).", "Our DFT code, r²SCAN DFPT Γ-point phonons, permittivity and Born charges with their ground state (56 atoms, 18 k-points, further k-points of its own for the field's response): 10 min on 16 vCPUs (AMD EPYC).", "pydefect, finite-size charge corrections, 30 runs: 2 to 4 s each on 4 vCPUs, summing to 68 s.", "Our DFT code, r²SCAN single point, 2 runs (112 atoms, 1 k-point): 99 s (charged cell) and 2.5 min on 4 vCPUs (Intel Xeon).", "Its runs, timed or not, include those on the perfect crystal, and any on an element, but not those behind its hull of competing phases."]}}